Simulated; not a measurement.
{"formula": "Hg3BeTe4", "space_group": "I-42m", "property": "point defect", "of": {"defect": "Hg vacancy", "site": ["Hg", "2a", 0, 0, 0]}, "method": {"name": "r²SCAN+rVV10 supercell at one k-point, searched from several starting structures in PBEsol, corrected for its size, and set against HSE06's band edges", "program": "VASP 6.6.1, with our DFT code for the band edges and the permittivity, and pydefect 0.10.1 for the correction"}, "notes": ["At a charge of 0 or above, the vacancy's holes can bond the anions around it in many ways. So further starting structures brought those anions together, or moved one towards the empty site. The most promising new structures, if any, were also relaxed in r²SCAN+rVV10, and count where it finds them clearly lower. A still lower one isn't ruled out.", "Only the nearest neighbours are listed, so longer bonds may be left out.", "The remaining notes are on the crystal's structure and ground state.", "The ground state's two gaps alone don't show whether spin–orbit coupling has inverted the bands.", "With spin–orbit coupling a gap in r²SCAN+rVV10 is usually too narrow, unless the bands are inverted, so it needn't be nearer the real one than the gap without."], "caution": "Some of these results are doubtful; see the notes after them.", "values": {"host_band_gap_eV": 0.87, "stable_charges": [0, -1, -2], "transition_levels": [{"charges": "0/-1", "above_valence_band_eV": 0.02, "below_conduction_band_eV": 0.85, "kind": "shallow acceptor"}, {"charges": "-1/-2", "above_valence_band_eV": 0.07, "below_conduction_band_eV": 0.79, "kind": "shallow acceptor"}], "formation_energy_with_fermi_level_at_valence_band_top_eV": {"+2": 1.52, "0": 1.37, "-1": 1.39, "-2": 1.46}, "formation_energy_with_fermi_level_in_mid_gap_eV": 0.6, "growth_for_these_energies": {"favours_the_defect": "most", "chemical_potentials_from_elements_at_0_K_eV": {"Hg": -0.32}, "in_equilibrium_with": ["the phases into which the crystal would decompose, in its place", "elemental Te", "solid HgTe from the Materials Project"]}, "opposite_growth": {"chemical_potentials_from_elements_at_0_K_eV": {"Hg": 0.0}, "in_equilibrium_with": ["the phases into which the crystal would decompose, in its place", "elemental Hg"], "adds_to_formation_energy_eV": 0.32}}, "structure": {"cell": {"a": 6.3, "c": 12.514}, "sites": [["Hg", "2a", 0, 0, 0], ["Hg", "4d", 0, 0.5, 0.25], ["Be", "2b", 0, 0, 0.5], ["Te", "8i", 0.2239, 0.2239, 0.3861]], "relaxed_in": "r²SCAN+rVV10", "starting_structure": "a calculated one from the Alexandria database"}, "ground_state": {"method": "r²SCAN+rVV10", "program": "our DFT code", "energy_above_hull_meV_per_atom": 14, "magnetic_order": "none"}, "notes_on_the_results": {"notes": ["Charges from +2 to −2 were calculated, in a supercell of 48 atoms whose images lie 11.8 Å apart. There, at one mean-value k-point, away from Γ, VASP relaxed 19 defect structures with PBEsol, and then, with r²SCAN+rVV10, the best at each charge that the defect held. A relaxation stops, often at its first step in the second functional, once it is predicted to gain under 4 meV more in the first or 8 meV in the second, and that gain is counted. One that runs out of steps may have up to 50 meV left. The size correction (after Kumagai and Oba) uses a static permittivity taken as 17.2 to 18.2 by axis. In our DFT code's perturbation theory with r²SCAN a polar vibration is too near zero in frequency to fix the permittivity, and that vibration is taken as real and very soft. That functional gives this crystal a direct gap of only 0.47 eV, so the permittivity is a rough one, from a coarse k-mesh that avoids the points of high symmetry. Of two sites it is on the one that is lowest at a charge of −2, by 0.09 eV in PBEsol. Its other charges were started only there, and on another site its levels may differ.", "Aligned by the mean electrostatic potential, HSE06's valence-band top lies 0.21 eV below r²SCAN+rVV10's, and its conduction-band bottom 0.21 eV above r²SCAN+rVV10's, whose gap is 0.44 eV with the supercell's settings. These values leave out spin–orbit coupling, which narrows the ground state's gap by 0.25 eV. Unless it is said below, a deep level stays put while those edges move, so its depth changes by that edge's shift.", "The level (0/−1) is shallow: no deeper state of its hole was found by a search that began in PBEsol, and a hydrogen-like model with a calculated band mass of 0.43 free-electron masses binds it by roughly 0.018 eV. The level (−1/−2) is shallow: no deeper state of its hole was found by a search that began in PBEsol, and a hydrogen-like model with a calculated band mass of 0.43 free-electron masses binds it by roughly 0.073 eV. No positive state was found to be stable in the gap (though the crossing (+2/−2) lies only 0.01 eV inside the valence band).", "At a charge of −2, its 4 nearest Te (at first 2.84 Å away) move about 0.3 Å inwards.", "At a charge of +2 it or the atoms near it can rearrange, but the best such structure that was found misses being stable by 0.14 eV where it comes nearest: one Te atom nearby moves 3.4 Å, into the empty site, and then has 3 Te at 2.82 to 2.99 Å.", "These energies put the crystal 14 meV per atom above its competing phases of other formulas, which is within the functional's error, so it is taken as level with them, which narrows the chemical potentials' range or fixes them.", "With the Fermi level at the valence-band top, the formation energy is 2.18 eV at a charge of +1. By these runs that charge is never stable, and in a larger cell the defect may not keep it.", "With the Fermi level less than 0.13 eV below the conduction-band bottom its energy is below zero, so it would form until it had pushed the Fermi level back.", "The remaining notes are on the crystal's structure and ground state.", "In r²SCAN+rVV10, a gap as narrow as this crystal's is often half the real one, or less."], "on_the_method": {"known_error": "This sort of defect wasn't checked systematically, but donors' levels deeper than 0.1 eV were 0.4 eV from measured ones on average, and anion vacancies' 0.6 eV; formation energies were 0.5 eV off for Schottky and Frenkel pairs, nearly all in halides, and a like calculation of neutral oxygen vacancies was 0.8 eV off."}}, "run_times": {"this_property": ["Our DFT code, r²SCAN single point, 2 runs (8 atoms): 12 s (147 k-points) and 16 s (36 k-points) on 4 vCPUs.", "Our DFT code, r²SCAN single point with band energies, 2 runs (8 atoms, 5×5×5 k-mesh): 13 s (bands at 3 k-points) and 28 s (bands at 61 k-points) on 4 vCPUs (AMD EPYC).", "Our DFT code, HSE06 single point with band energies (8 atoms, 75 k-points, bands at 1 k-point): 71 s on 16 vCPUs (Intel Xeon).", "Our DFT code, r²SCAN single point with band energies (8 atoms, 75 k-points, bands at 4 k-points): 10 s on 4 vCPUs (Intel Xeon).", "Our DFT code, r²SCAN DFPT permittivity and Born charges with their ground state (8 atoms, 32 k-points): 6.8 min on 4 vCPUs (Intel Xeon).", "Our DFT code, r²SCAN DFPT Γ-point phonons with their ground state (8 atoms, 32 k-points): 15 min on 4 vCPUs (Intel Xeon).", "pydefect, finite-size charge corrections, 15 runs: 1 to 5 s each on 4 vCPUs (AMD EPYC), summing to 35 s.", "Its runs, timed or not, include those on the perfect crystal, and any on an element, but not those behind its hull of competing phases."]}}